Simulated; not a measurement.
{"formula": "BaMnO3", "space_group": "P6_3/mmc", "property": "relaxed structure and ground state", "method": {"name": "r²SCAN+D3", "program": "dft", "in_general": "The crystal is relaxed with density functional theory in a plane-wave PAW code, using r²SCAN+D3, with spin. That is r²SCAN, a meta-GGA functional, with the D3(BJ) correction for dispersion forces. DFT starts from a learned potential's guess (PET-MAD or PET-OMat) where that lies near the starting structure, and from the starting structure too where the guess goes far. A few collinear magnetic orders are tried wherever a moment survives, and the relaxation keeps the starting symmetry unless such an order lowers it. All this is at 0 K, for perfectly ordered crystals, without zero-point energy, spin–orbit coupling or a Hubbard U. D3 adds an attraction between pairs of atoms, whose strength goes by their elements and their numbers of neighbours. It is used with Becke–Johnson damping and without its three-body term. D4 has one, but its pair terms differ too, since they depend on charges and have other fitted numbers. In the binding between layers, chains or molecules, that difference outweighed the triples in about half of 38 crystals that we compared. For some elements the pairs' strength can change abruptly with the number of neighbours, which put steps of up to 75 meV per atom in the energies of their measured crystals as we scaled the cells. Such steps turned up with Cr, Mn, Fe, Co, Ni, Ge, Mo, Tc, Ru, Pd, In, Sn, W, Re, Tl and Pb, though seldom with some of them."}, "notes": ["The dispersion term of r²SCAN+D3 can change abruptly with an atom's number of neighbours. As we scaled measured crystals' cells, this put steps of up to 75 meV per atom in the energies of some with Mn. We didn't check this crystal or its elements' references for such a step. One could make its cell and energy wrong."], "values": {"volume_Å3_per_atom": 13.42, "density_g_per_cm3": 5.95, "formation_energy_eV_per_atom": -2.667, "band_gap_eV": 2.69, "least_direct_gap_eV": 2.76, "magnetic_order": "antiferromagnetic", "net_spin_moment_μB_per_formula_unit": 0.0, "largest_atomic_spin_moment_μB": 2.38}, "structure": {"cell": {"a": 5.687, "c": 4.79}, "sites": [["Ba", "2c", "1/3", "2/3", 0.25], ["Mn", "2a", 0, 0, 0], ["O", "6h", 0.851, 0.702, 0.25]], "relaxed_in": "r²SCAN+D3", "starting_structure": "a calculated one from the Materials Project", "before_relaxation": {"space_group": "P6_3mc", "cell": {"a": 5.721, "c": 4.882}, "sites": [["Ba", "2b", "1/3", "2/3", 0], ["Mn", "2a", 0, 0, 0.2344], ["O", "6c", 0.1477, 0.8523, 0.4842]]}}, "measured": ["Measured at an unlisted temperature: a = 5.699 Å and c = 4.815 Å (Cussen and Battle, Chemistry of Materials 12, 831, 2000; COD 4002228). The relaxed volume is 0.9% smaller. In the measured cell, the relaxed fractional coordinates put every atom within 0.01 Å of its measured place."], "notes_on_the_results": {"notes": ["Relaxed BaMnO₃: space group P6_3/mmc, 10 atoms in the primitive cell, 13.42 Å³ per atom, 5.95 g/cm³", "The crystal began in space group P6_3mc with 10 atoms in the primitive cell, and ended within 0.03 Å of this higher symmetry.", "Neighbours: Ba has 12 O (6 at 2.85 and 6 at 3.01 Å) [BaO₁₂ anticuboctahedron]. Mn has 6 O at 1.89 Å and 2 Mn at 2.39 Å [MnO₆ octahedron, angles 84 to 96°]. O has 2 Mn at 1.89 Å (78° apart) and 4 Ba (2 at 2.85 and 2 at 3.01 Å). The shortest Ba–Mn distance is 3.50 Å.", "DFT ends in this structure both from the starting structure and from a learned potential's guess.", "Formation energy: −2.667 eV per atom, from bcc Ba (space group Im-3m), antiferromagnetic δ-Mn (space group Im-3m, not its usual form) and O₂ molecules.", "Magnetism: antiferromagnetic, with no net moment. Spins are opposed in all of the Mn–Mn pairs at 2.39 Å. The spins form alternating (102) layers, 2.2 Å apart. The moments within atomic spheres, whose radii are about 0.4 of each atom's shortest bond and so grow with it, are Mn ±2.38 μB.", "This is the lowest state found from seven collinear starts. On the structure relaxed from parallel spins, rougher runs with fewer k-points give the states these energies in meV per Mn, by the share of Mn–Mn pairs that are opposed: this order (all at 2.43 Å and 2/3 at 5.68 Å), −154; all at 2.43 Å and none at 5.68 Å, −152; half at 2.43 Å and 2/3 at 5.68 Å, −80; half at 2.43 Å and none at 5.68 Å, −78; parallel, 0. With each relaxed and with the full k-points, this state lies 165 meV per Mn below parallel spins. The list leaves out further states, from −2.1 up.", "Band gap (r²SCAN+D3): 2.69 eV, indirect. The least direct gap is 2.76 eV. That is in the zone of the magnetic cell, which is twice as large as the crystal's primitive cell and folds its bands."]}, "run_times": {"this_calculation": ["The learned potential PET-OMat, first guess at the structure, which DFT may not use (10 atoms): 10 s on 4 vCPUs (Intel Xeon).", "r²SCAN+D3 single point, 9 runs: from 5 s (10 atoms, 4×4×4 k-mesh, light settings) to 12 s (20 atoms, 32 k-points, spin-polarised, light settings) on 4 vCPUs, summing to 79 s.", "r²SCAN+D3 single point (20 atoms, 144 k-points, spin-polarised): 8 s on 16 vCPUs (AMD EPYC).", "r²SCAN+D3 relaxation, 3 runs (10 atoms, spin-polarised): from 11 s (4×4×4 k-mesh, 4 steps) to 16 s (80 k-points, 7 steps) on 4 vCPUs (AMD EPYC), summing to 41 s.", "r²SCAN+D3 relaxation, 3 runs (spin-polarised): from 14 s (10 atoms, 392 k-points, 2 steps) to 24 s (20 atoms, 36 k-points, 7 steps) on 16 vCPUs, summing to 52 s.", "r²SCAN+D3 single point with band energies, 2 runs (20 atoms, 144 k-points, spin-polarised): 14 s (bands at 8 k-points) and 16 s (bands at 72 k-points) on 16 vCPUs.", "s-dftd3, D3 dispersion energies at several volumes (10 atoms): 1 s on 4 vCPUs (Intel Xeon).", "Together these used 33 vCPU-minutes."]}}